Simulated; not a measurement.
{"formula": "NaScSi2O6", "space_group": "C2/c", "property": "Seebeck coefficient against doping and temperature", "of": {"carriers": "electrons"}, "method": {"name": "Boltzmann equation at a constant relaxation time, on HSE06's bands with spin–orbit coupling", "program": "The DFT code and BoltzTraP2 26.3.1", "known_error": "In our only tests with gaps over 1 eV in r²SCAN, on three oxides and TiCoSb, whose gaps reach 2.2 eV, it fell short of all 14 measured coefficients, typically by a third. Our tests had bands that were fitted to HSE06's levels at fewer k-points."}, "notes": ["Each mass is that of one parabolic band with as many electrons and the same conductivity or Seebeck coefficient.", "The values without an axis are for grains of all orientations side by side. In so low a symmetry the axes are the conductivity's principal ones, which are found anew at each doping and temperature.", "While one sign of carrier conducts, the coefficient depends on how the relaxation time changes with energy, and not on its length. The second set of values has scattering in proportion to the density of states, which in doped crystals missed measurements by more, nearly always falling short, and sometimes had the wrong sign.", "Doping only moves the Fermi level in the static crystal's bands, which is crude at 10²¹ per cm³. Phonon drag and polarons are left out, and whether the crystal can be so doped or so heated isn't calculated.", "The remaining notes are on the crystal's structure and ground state.", "The gap in r²SCAN is typically 20 to 30% too narrow, by our tests."], "caution": "Some of these results are doubtful; see the notes after them.", "structure": {"cell": {"a": 9.862, "b": 9.043, "c": 5.357, "beta": 107.41}, "sites": [["Na", "4e", 0, 0.1985, 0.25], ["Sc", "4e", 0, 0.6041, 0.25], ["Si", "8f", 0.2088, 0.0872, 0.7541], ["O", "8f", 0.1186, 0.4206, 0.1467], ["O", "8f", 0.1403, 0.2482, 0.6918], ["O", "8f", 0.1496, 0.0068, 0.9777]], "relaxed_in": "r²SCAN", "starting_structure": "a measured one from the Crystallography Open Database"}, "values": {"net_doping_per_cm3": [1e+18, 1e+19, 1e+20, 1e+21], "seebeck_coefficient_microvolt_per_K": {"300 K": [-751, -553, -356, -171], "600 K": [-818, -620, -422, -224], "900 K": [-840, -642, -443, -243]}, "seebeck_coefficient_with_scattering_by_density_of_states_microvolt_per_K": {"300 K": [-705, -507, -312, -143], "600 K": [-806, -607, -410, -219], "900 K": [-838, -640, -441, -243]}, "seebeck_coefficient_by_axis_microvolt_per_K": {"best conducting": {"300 K": [-771, -573, -376, -189], "600 K": [-831, -633, -434, -235], "900 K": [-846, -648, -449, -248]}, "second": {"300 K": [-702, -504, -306, -109], "600 K": [-760, -561, -363, -164], "900 K": [-800, -602, -404, -207]}, "third": {"300 K": [-710, -512, -314, -119], "600 K": [-773, -574, -376, -180], "900 K": [-816, -618, -420, -224]}}, "conductivity_over_relaxation_time_1e18_per_ohm_m_s": {"300 K": [0.0054, 0.054, 0.53, 4.9], "600 K": [0.0044, 0.044, 0.44, 4.3], "900 K": [0.0038, 0.038, 0.38, 3.7]}, "conductivity_over_relaxation_time_by_axis_1e18_per_ohm_m_s": {"best conducting": {"300 K": [0.011, 0.11, 1.1, 11], "600 K": [0.011, 0.11, 1.1, 11], "900 K": [0.0097, 0.097, 0.96, 9.4]}, "second": {"300 K": [0.0029, 0.029, 0.28, 2.1], "600 K": [0.0015, 0.015, 0.15, 1.2], "900 K": [0.001, 0.01, 0.1, 0.9]}, "third": {"300 K": [0.0019, 0.019, 0.19, 1.5], "600 K": [0.0011, 0.011, 0.11, 0.92], "900 K": [0.00078, 0.0078, 0.077, 0.71]}}, "fermi_level_above_the_conduction_band_bottom_eV": {"300 K": [-0.16, -0.1, -0.04, 0.03], "600 K": [-0.38, -0.26, -0.14, -0.01], "900 K": [-0.62, -0.44, -0.26, -0.07]}, "conductivity_mass_in_electron_masses": {"300 K": [5.2, 5.2, 5.3, 5.8], "600 K": [6.3, 6.3, 6.4, 6.6], "900 K": [7.4, 7.4, 7.4, 7.7]}, "seebeck_mass_in_electron_masses": {"300 K": [7.4, 7.4, 7.4, 7.4], "600 K": [6.2, 6.2, 6.2, 5.9], "900 K": [4.9, 4.9, 4.9, 4.6]}, "highest_power_factor_over_relaxation_time_1e10_W_per_m_K2_s": {"300 K": 14, "600 K": 21, "900 K": 22}, "doping_at_that_power_factor_per_cm3": {"300 K": 1e+21, "600 K": 1e+21, "900 K": 1e+21}, "seebeck_coefficient_at_that_power_factor_microvolt_per_K": {"300 K": -171, "600 K": -224, "900 K": -243}, "gap_of_these_bands_eV": 7.06}, "ground_state": {"method": "r²SCAN", "program": "dft", "energy_above_hull_meV_per_atom": 0, "magnetic_order": "none"}, "notes_on_the_results": {"notes": ["The electrons are so heavy that they may hop rather than move in bands, which the calculation assumes.", "HSE06's levels were calculated at every k-point. A rough fit to them, from r²SCAN's bands, served only to choose the first of those k-points.", "The bands have a gap of 7.06 eV, against a gap of 5.65 eV in r²SCAN with spin–orbit coupling.", "Within 0.3 eV of their bottom, the conduction bands have minima at a point near k = (0.15, 0.02, −0.44) (2 valleys), at the zone-boundary point k = (1, 0, −0.5) (one valley, 0.09 eV higher) and at Γ (one valley, 0.18 eV higher). Here k is in the reciprocal axes of the conventional cell. Valleys with a barrier of under 15 meV between them count as one. Where two bands cross, the interpolation can make the crossing look like a valley.", "The sums count the calculated bands' states within 1.2 eV of the band edges, with BoltzTraP2's limit on the Fermi function's argument (fd._FD_XMAX) set to 60. For the second set, our script finds the mean squared velocity at each energy in bins of 0.005 meV, on up to eight randomly shifted k-meshes.", "BoltzTraP2 interpolated the bands from 126 k-points that symmetry leaves distinct, and misses further points near the edges by about 2 meV. As a check, the sums were repeated with those further points in the interpolation, with other random shifts. That changes the given tables of Seebeck coefficients and conductivities by 6% or less, with a coefficient's size taken as at least 86 μV/K and at most 500.", "The highest power factor is sought among the dopings of 10¹⁷ to 10²¹ per cm³ that give the coefficient the carriers' own sign, and leave the Fermi level within 0.5 eV of the gap. At 300, 600 and 900 K it is still rising at one of those limits."]}, "run_times": {"this_property": ["r²SCAN+SOC single point with band energies, 4 runs (20 atoms, 45 k-points): from 13 s (bands at 8 k-points) to 34 s (bands at 96 k-points) on 16 vCPUs (AMD EPYC), summing to 96 s.", "Gaussian-process model of a hybrid's correction to the bands, 4 runs: 1 to 3 s each on 4 vCPUs (AMD EPYC), summing to 8 s.", "HSE06+SOC single point with band energies, 3 runs (20 atoms, 18 k-points, light settings): from 76 s (bands at 12 k-points) to 2.0 min (bands at 18 k-points) on 16 vCPUs (AMD EPYC), summing to 4.7 min.", "HSE06+SOC single point with band energies, 3 runs (20 atoms, 18 k-points, light settings): from 1.9 min (bands at 6 k-points) to 17 min (bands at 92 k-points) on 16 vCPUs (Intel Xeon), summing to 34 min.", "BoltzTraP2, band interpolation and Boltzmann transport, 2 runs (20 atoms, 17 bands): 37 s (126 irreducible k-points) and 40 s (166 irreducible k-points) on 4 vCPUs (AMD EPYC).", "BoltzTraP2, band interpolation and search for valleys (20 atoms, 17 bands, 126 irreducible k-points): 3 s on 4 vCPUs (AMD EPYC).", "Together these used 11 vCPU-hours."]}}